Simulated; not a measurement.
{"formula": "Sr2CaP4", "space_group": "Fdd2", "property": "Pockels effect", "method": {"name": "r²SCAN perturbation theory for χ⁽²⁾, the Raman tensors and the Born charges, and r²SCAN+rVV10 finite displacements for the vibrations at Γ, in a clamped cell at 0 K and at low optical frequency", "program": "The DFT code, with our own scripts for combining those by Veithen, Gonze and Ghosez's formula", "known_error": "In our tests on three crystals whose gaps in r²SCAN are under 1.5 eV, CdSe's r was 0.9 times the measured one, GaAs's 1.4 times, and CuCl's had the wrong sign."}, "notes": ["r is in Voigt's notation, with x, y and z along a, b and c. Symmetry gives the entries that aren't listed, and all change sign in the inverted crystal.", "Each largest value is over all polarisations of the light and directions of the field. The field's sense, which isn't given, is the one that makes r positive, and its parts' signs follow that.", "A field E changes the refractive index n by −n³rE/2."], "caution": "The crystal's structure or ground state is in some doubt; see the notes after the results.", "structure": {"cell": {"a": 14.197, "b": 17.255, "c": 5.632}, "sites": [["Sr", "16b", 0.0023, 0.1688, 0], ["Ca", "8a", 0, 0, 0.4885], ["P", "16b", 0.0799, 0.4991, 0.4914], ["P", "16b", 0.0958, 0.1724, 0.5006]], "relaxed_in": "r²SCAN+rVV10", "starting_structure": "a calculated one, made by putting other elements into a structure from the Materials Project or the Crystallography Open Database and relaxing it with the learned potential PET-OMat"}, "values": {"largest_r_pm_per_V": 1.95, "largest_n3r_pm_per_V": 50.4, "largest_n3r_over_the_permittivity_along_the_field_pm_per_V": 3.24, "of_the_largest_r": {"light_polarised": "at θ = 48° from z and φ = 0° from x", "field": "at θ = 61° from z and φ = 0° from x", "electrons_part_pm_per_V": 1.11, "ions_part_pm_per_V": 0.84, "clamped_permittivity_along_the_field": 16.5, "vibrations_that_give_most": [{"frequency_cm-1": 211, "part_pm_per_V": 0.45, "kinetic_energy": "74% on P and 17% on Ca"}, {"frequency_cm-1": 142, "part_pm_per_V": 0.45, "kinetic_energy": "50% on Sr, 32% on P and 18% on Ca"}, {"frequency_cm-1": 146, "part_pm_per_V": 0.36, "kinetic_energy": "35% on P, 33% on Sr and 32% on Ca"}]}, "of_the_largest_n3r_over_the_permittivity": {"light_polarised": "at θ = 58° from z and φ = 0° from x", "field": "at θ = 39° from z and φ = 0° from x", "refractive_index": 2.991, "r_pm_per_V": 1.79, "electrons_part_pm_per_V": 1.04, "ions_part_pm_per_V": 0.75, "clamped_permittivity_along_the_field": 14.8, "vibrations_that_give_most": [{"frequency_cm-1": 142, "part_pm_per_V": 0.69, "kinetic_energy": "50% on Sr, 32% on P and 18% on Ca"}, {"frequency_cm-1": 211, "part_pm_per_V": 0.29, "kinetic_energy": "74% on P and 17% on Ca"}]}, "r_pm_per_V": {"r51": 1.72, "r13": 1.21, "r23": -0.97, "r42": 0.92, "r33": 0.6}, "electrons_parts_pm_per_V": {"r51": 1.06, "r13": 0.87, "r23": -0.79, "r42": -0.83, "r33": -0.21}, "ions_parts_pm_per_V": {"r51": 0.66, "r13": 0.34, "r23": -0.18, "r42": 1.76, "r33": 0.81}, "refractive_indices_for_light_polarised": {"along a": 3.082, "along b": 2.879, "along c": 2.797}}, "ground_state": {"method": "r²SCAN+rVV10", "program": "dft", "energy_above_hull_meV_per_atom": 14, "magnetic_order": "none"}, "notes_on_the_results": {"notes": ["The electrons' response keeps r²SCAN's own gap, which is about 1.2 eV on its k-mesh, though a mesh can miss the band edges. The cell is clamped, as above its acoustic resonances, so the part that a piezoelectric strain adds is left out.", "The product n³r is largest for about the same light and field as r.", "The remaining notes are on the crystal's structure and ground state.", "At its size, the gap in r²SCAN+rVV10 is typically 20 to 40% too narrow, by our tests, and can be under half the real one."]}, "run_times": {"this_property": ["r²SCAN DFPT Raman tensors and χ⁽²⁾ with their ground state (14 atoms, 24 k-points, 192-point k-mesh for the density and further k-points of its own for the field's response): 5.2 min on 16 vCPUs (Intel Xeon).", "r²SCAN+rVV10 finite-difference Γ-point phonons with their ground state (14 atoms, 81 k-points): 2.4 min on 16 vCPUs (AMD EPYC).", "r²SCAN DFPT permittivity and Born charges with their ground state (14 atoms, 81 k-points, further k-points of its own for the field's response): 29 s on 16 vCPUs (AMD EPYC).", "Together these used 2.2 vCPU-hours."]}}